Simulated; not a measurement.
{"formula": "SrFe(PO4)2", "space_group": "P-1", "property": "orbital make-up of the electronic states", "method": {"name": "r²SCAN+U (U = 2.5 eV on Fe), with Löwdin's projections of the states", "program": "our DFT code", "known_error": "In our tests on eleven compounds of Cr to Ni, VASP's U, which acts on other orbitals than our DFT code's, gave the d states 1 to 9 points more of the valence edge, in one made the lowest empty state another band's, and moved the d states' centre up by up to 0.4 eV and the anion's p down by up to 0.6 in the five where those were compared, while another choice of orbitals often changes a share by 10 to 60% of itself."}, "notes": ["Our DFT code projects the states on free atoms' orbitals, made orthogonal by Löwdin's method, and our own script averages over energy, so counts and shares are approximate.", "A shell's centre is the mean energy of the middle 80% of its filled states, over all its element's atoms, and its marks are the means around their 10% and 90% points. Its count includes its share of the bonds, so a formally empty shell has one too.", "What a shell has below the lowest energy that is counted, as in the 2s bands of N, O and F, is left out, so its count can be short.", "Energies are from the valence-band top, and states are counted down to −12 eV. A shell may have gaps between its marks, so its centre is a mean and needn't be a level. Weight in a distant band can pull a mark far out, and the centre too.", "The U lowers the filled states of the shell that it acts on and raises the empty ones, so these figures depend on its size.", "The shares of the highest filled and the lowest empty state are means over any states that are degenerate with them. Those within 0.3 eV can differ, since a flatter band nearby can outweigh that state.", "The rest of the states lies in shells that aren't named, such as most elements' outer s, or in no orbital, as between the atoms. Most metals' empty p shells aren't projected on, so their neighbours' counts and shares take in part of that weight.", "The empty d shell of Sr is projected on for the shares, and not for the counts.", "The d shell of Sr is wide enough to take in part of the neighbours' states, so its weight in the filled states can be too high.", "The remaining notes are on the crystal's structure and ground state.", "In our tests on oxides, the gap in r²SCAN with a U missed measured ones by 0.5 eV on average, and was about as often too wide as too narrow.", "r²SCAN+U can choose the wrong magnetic order, or give one to a crystal that really has none."], "caution": "The crystal's structure or ground state is in some doubt; see the notes after the results.", "structure": {"cell": {"a": 5.347, "b": 7.047, "c": 9.115, "alpha": 109.28, "beta": 99.78, "gamma": 97.86}, "sites": [["Sr", "2i", 0.2425, 0.1932, 0.4335], ["Fe", "2i", 0.1608, 0.8387, 0.0499], ["P", "2i", 0.1079, 0.5696, 0.2631], ["P", "2i", 0.3502, 0.0345, 0.8026], ["O", "2i", 0.0684, 0.4003, 0.1021], ["O", "2i", 0.1014, 0.4715, 0.6468], ["O", "2i", 0.1158, 0.9659, 0.8711], ["O", "2i", 0.1222, 0.7799, 0.2475], ["O", "2i", 0.2468, 0.0052, 0.6289], ["O", "2i", 0.3429, 0.559, 0.3811], ["O", "2i", 0.4395, 0.0963, 0.1876], ["O", "2i", 0.4974, 0.7506, 0.0832]], "relaxed_in": "r²SCAN+U (U = 2.5 eV on Fe)", "starting_structure": "a calculated one from the Alexandria database"}, "values": {"filled_shells": {"Fe 3d": {"electrons_per_atom": 5.6, "centre_eV": -5.76, "lower_mark_eV": -7.5, "upper_mark_eV": -1.9}, "P 3p": {"electrons_per_atom": 1.0, "centre_eV": -5.01, "lower_mark_eV": -6.6, "upper_mark_eV": -2.8}, "O 2p": {"electrons_per_atom": 5.0, "centre_eV": -2.93, "lower_mark_eV": -6.3, "upper_mark_eV": -0.7}}, "shares_within_0.3_eV_of_the_valence_band_top_percent": {"O 2p": 90, "Fe 3d": 7, "Sr 4d": 1, "the rest": 2}, "shares_within_0.3_eV_of_the_conduction_band_bottom_percent": {"O 2p": 96, "Fe 3d": 1, "Sr 4d": 1, "the rest": 1}, "shares_of_the_highest_filled_state_percent": {"O 2p": 88, "Fe 3d": 9, "the rest": 2}, "shares_of_the_lowest_empty_state_percent": {"O 2p": 96, "Sr 4d": 1, "the rest": 1}}, "ground_state": {"method": "r²SCAN+U", "program": "our DFT code", "energy_above_hull_meV_per_atom": 136, "magnetic_order": "antiferromagnetic"}, "notes_on_the_results": {"notes": ["The remaining notes are on the crystal's structure and ground state.", "The electrons with a U may settle in several states, and this is the lowest that a search found in this cell."]}, "run_times": {"this_property": ["Our DFT code, r²SCAN+U single point with density of states, 2 runs (48 atoms, 60 k-points, 378-point k-mesh for the density of states, spin-polarised): 7.6 to 9.3 min each on 16 vCPUs (AMD EPYC).", "Of these, the runs added for the analysis of the shells (methods run: r²SCAN+U) used 2.0 vCPU-hours.", "Of these, the runs added for the analysis of the band edges (methods run: r²SCAN+U) used 2.5 vCPU-hours.", "A calculation may also rest on runs that weren't added for it."]}}